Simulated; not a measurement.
{"formula": "SbAs2P", "space_group": "P4mm", "property": "relaxed structure and formation energy", "method": {"name": "r²SCAN", "program": "dft", "known_error": "On compounds other than oxides and halides in our tests, it missed measured formation enthalpies by 0.06 eV per atom and volumes by 1.6% on average. Its competing phases and elements may have used any of our builds. Put on one zero, their energies agreed within 0.13 meV per atom in nine of ten, but about one magnetic run in fifty ended in another state."}, "notes": ["A learned potential took the relaxation's first steps, and DFT finished it. No distortion of lower symmetry was looked for, except any that an order of spins or orbitals brings, so the crystal may be unstable against one.", "The values with spin–orbit coupling rest on a further run, with no atom moved. All the others leave it out.", "The hull is built from a list of measured and predicted phases of these elements, in the same method. Most of those were relaxed by a learned potential and then loosely by DFT, which in a few left the potential's cell as it was.", "The states at the Fermi level are averaged over about 0.1 eV.", "A label such as As1 counts that element's sites, in the structure's order.", "Our list of phases has no other structure of this formula, so none was compared."], "values": {"formation_energy_eV_per_atom": 0.118, "energy_above_hull_meV_per_atom": 119, "cohesive_energy_eV_per_atom": 2.8, "band_gap_eV": 0.0, "states_at_fermi_level_per_eV_per_atom": 0.1, "unenhanced_sommerfeld_coefficient_mJ_per_K2_per_mol_of_atoms": 0.23, "density_g_per_cm3": 5.67, "volume_Å3_per_atom": 22.14, "magnetic_order": "none", "formation_energy_with_spin_orbit_eV_per_atom": 0.12, "band_gap_with_spin_orbit_eV": 0.0, "states_at_fermi_level_with_spin_orbit_per_eV_per_atom": 0.1, "dimensions_of_bonding": 3, "is_polar": true, "nearest_neighbours_Å": {"As–P": 2.34, "Sb–As": 2.65}, "neighbours": {"Sb": "2 As at 2.65 and 3.09 Å and 4 P at 2.81 Å [SbAs₂P₄ octahedron, uneven bonds, angles 81 to 99°]", "As1": "2 Sb at 2.65 and 3.09 Å and 4 As at 2.80 Å", "As2": "1 P at 2.34 Å and 4 As at 2.80 Å", "P": "1 As at 2.34 Å and 4 Sb at 2.81 Å"}, "shortest_distances_of_other_pairs_Å": {"Sb–Sb": 3.93}, "lowest_mixture_of_other_formulas": [{"formula": "SbAs", "space_group": "R3m", "share_of_atoms": 0.5, "formation_energy_eV_per_atom": 0.0, "structure_is_from": "the Materials Project"}, {"formula": "As", "share_of_atoms": 0.25}, {"formula": "P", "share_of_atoms": 0.25}], "energy_above_that_mixture_meV_per_atom": 119}, "structure": {"cell": {"a": 3.928, "c": 5.739}, "sites": [["Sb", "1a", 0, 0, 0], ["As", "1a", 0, 0, 0.4613], ["As", "1b", 0.5, 0.5, 0.5196], ["P", "1b", 0.5, 0.5, 0.9273]], "relaxed_in": "r²SCAN", "before_relaxation": {"source": "a calculated one from the Alexandria database", "space_group": "P4mm", "cell": {"a": 3.944, "c": 5.802}, "sites": [["Sb", "1a", 0, 0, 0], ["As", "1a", 0, 0, 0.4675], ["As", "1b", 0.5, 0.5, 0.5235], ["P", "1b", 0.5, 0.5, 0.932]]}}, "notes_on_the_results": {"notes": ["Through its 4 P, Sb shares edges with 4 Sb, and corners with 4 Sb (Sb–P–Sb 163°). That count leaves out As.", "The formation energy is relative to rhombohedral Sb, black As (not its usual form) and black P (measured enthalpies usually start from red P or else from white P, which lies higher).", "No moments survive from a start with parallel spins.", "It has no gap, as the valence and conduction bands overlap, by at least 0.48 eV.", "With spin–orbit coupling it has no gap, as the valence and conduction bands overlap by at least 0.45 eV. Without it there is none, as they overlap by at least 0.48 eV. The two overlaps come from different k-points, so a change in them needn't all be the coupling's."]}, "run_times": {"relaxation_and_ground_state": ["The learned potential PET-MAD, first guess at the structure, which DFT may not use (4 atoms): 15 s on 4 vCPUs (Intel Xeon).", "r²SCAN single point, 3 runs (4 atoms): from 4 s (384 k-points, light settings) to 8 s (384 k-points, spin-polarised, light settings) on 4 vCPUs (Intel Xeon), summing to 18 s.", "r²SCAN relaxation (4 atoms, 490 k-points, 7 steps): 13 s on 4 vCPUs (Intel Xeon).", "r²SCAN relaxation (4 atoms, 2,304 k-points, 8 steps): 12 s on 16 vCPUs (AMD EPYC).", "r²SCAN single point with band energies, 3 runs (4 atoms, 490 k-points): from 8 s (bands at 43 k-points) to 21 s (bands at 233 k-points) on 4 vCPUs (Intel Xeon), summing to 37 s.", "r²SCAN single point with band energies (4 atoms, 490 k-points, bands at 735 k-points): 7 s on 16 vCPUs (Intel Xeon).", "r²SCAN single point with density of states (4 atoms, 1,728 k-points): 16 s on 4 vCPUs (Intel Xeon).", "r²SCAN+SOC single point with density of states (4 atoms, 1,728 k-points): 18 s on 16 vCPUs (AMD EPYC).", "r²SCAN+SOC single point with band energies (4 atoms, 1,728 k-points, bands at 11 k-points): 15 s on 16 vCPUs (Intel Xeon).", "Together these used 20 vCPU-minutes."]}}